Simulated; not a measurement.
{"formula": "RbVF3", "space_group": "Pm-3m", "property": "electric field gradients and quadrupole couplings", "method": {"name": "r²SCAN+U (U = 1 eV on V)", "program": "dft", "known_error": "In our tests on 74 crystals, none a known magnet or with a U, 83 quadrupole couplings lay typically 10% from the measured ones, but small ones can be far off, and in four salts with nearly degenerate d orbitals Fe's Mössbauer splittings were mostly 1.6 to 3 times too large."}, "notes": ["The gradients are for atoms at rest. Vzz is the tensor's principal value of largest size.", "The gradients are those of the magnetic state, whose order, uneven filling of the orbitals or slight distortion can give a site a gradient or an asymmetry that the structure's symmetry forbids. Where it makes a site's atoms differ, the largest is given.", "The remaining notes are on the crystal's structure and ground state.", "In our tests on five chlorides and bromides, the gap in r²SCAN with a U was up to 1.5 eV too narrow. We have tested no fluoride, whose gap may be several eV too narrow.", "r²SCAN+U can choose the wrong magnetic order, or give one to a crystal that really has none."], "values": {"sites": {"Rb": {"Vzz_1e21_V_per_m2": 0.0}, "V": {"Vzz_1e21_V_per_m2": 0.0}, "F": {"Vzz_1e21_V_per_m2": 7.49, "asymmetry": 0.0, "Vzz_axis": "along ⟨100⟩ (towards a neighbouring V)"}}}, "structure": {"cell": {"a": 4.188}, "sites": [["Rb", "1a", 0, 0, 0], ["V", "1b", 0.5, 0.5, 0.5], ["F", "3c", 0, 0.5, 0.5]], "relaxed_in": "r²SCAN+U (U = 1 eV on V)", "starting_structure": "a measured one from the Crystallography Open Database"}, "ground_state": {"method": "r²SCAN+U", "program": "dft", "energy_above_hull_meV_per_atom": 0, "magnetic_order": "antiferromagnetic"}, "notes_on_the_results": {"notes": ["Among the atoms of F, Vzz lies along 3 different directions.", "By Löwdin's projections, F's p orbital along the axis of Vzz holds 1.84 electrons, and the two across it 1.95 each on average. These counts move charge from anions to cations, so they compare only between sites with like neighbours, and to about 0.03 electron. In our tests an imbalance of under 0.2 electron followed the gradient poorly."]}, "run_times": {"this_property": ["r²SCAN+U single point with electric field gradients (10 atoms, 7×7×7 k-mesh, spin-polarised): 15 s on 4 vCPUs (AMD EPYC).", "r²SCAN+U single point (10 atoms, 7×7×7 k-mesh, spin-polarised): 16 s on 4 vCPUs (AMD EPYC).", "Together these used 2.1 vCPU-minutes."]}}